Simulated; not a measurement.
{"formula": "Ca2Ag3Cl8", "space_group": "C2/m", "property": "band gap", "method": {"name": "HSE06, without phonons or spin–orbit coupling", "program": "dft", "known_error": "We have no test on such magnets, and in our tests on 44 magnetic insulators of 3d metals HSE06 missed the measured gap by 0.7 eV on average."}, "notes": ["Whether the gap is direct is judged in the zone of the magnetic cell, which is twice as large as the crystal's primitive cell and folds its bands.", "The remaining notes are on the crystal's structure and ground state.", "r²SCAN+rVV10 can choose the wrong magnetic order, or give one to a crystal that really has none."], "values": {"band_gap_eV": 0.65, "gap_type": "direct", "least_direct_gap_eV": 0.65, "sizes_of_the_largest_moments_within_atomic_spheres_μB": {"Ag": 0.21, "Cl": 0.14}}, "structure": {"cell": {"a": 12.774, "b": 7.885, "c": 6.508, "beta": 94.02}, "sites": [["Ag", "2a", 0, 0, 0], ["Ag", "4h", 0, 0.2468, 0.5], ["Ca", "4i", 0.2667, 0, -0.0003], ["Cl", "4i", 0.1145, 0, 0.6598], ["Cl", "4i", 0.3937, 0, 0.3478], ["Cl", "8j", 0.1381, 0.2342, 0.1644]], "relaxed_in": "r²SCAN+rVV10", "starting_structure": "a calculated one from the Alexandria database"}, "ground_state": {"method": "r²SCAN+rVV10", "program": "dft", "energy_above_hull_meV_per_atom": 61, "band_gap_eV": 0.19, "magnetic_order": "antiferromagnetic"}, "run_times": {"this_property": ["HSE06 single point with band energies, 2 runs (26 atoms, 12 k-points, spin-polarised): 2.4 min (bands at 7 k-points) and 3.3 min (bands at 12 k-points) on 32 vCPUs (Intel Xeon).", "PBEsol+U single point (26 atoms, 4 k-points, spin-polarised): 27 s on 4 vCPUs (Intel Xeon).", "HSE06 single point (26 atoms, 12 k-points, spin-polarised): 87 s on 32 vCPUs (Intel Xeon).", "Together these used 3.8 vCPU-hours."]}}